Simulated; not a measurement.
{"material": "V₃Rh on GaN(10-10)", "family": "contacts to nitride semiconductors", "design": {"semiconductor": "GaN", "face": "(10-10)", "contact": "V3Rh"}, "name": "V₃Rh on GaN(10-10)", "semiconductor": "GaN", "semiconductor_face": "(10-10)", "contact": "V3Rh", "contact_structure": "relaxed from COD 1538188", "contact_space_group": "Pm-3n", "spin": "none, so any magnetic order is left out", "terminating_element": null, "segregated_element": null, "method": "Periodic cells of alternating semiconductor and contact, each with two interfaces and its own orientation of the contact, which takes the strain. The learned potential PET-MAD chose each cell's endings and arrangement. Our DFT code then relaxed all but the semiconductor's middle in r²SCAN (PAW, 480 eV). A barrier joins r²SCAN's Fermi level to the bulk's HSE06 band edges through the electrostatic potential in that middle, with spin–orbit coupling in the valence edge. It and the interface energy are means of the cell's two interfaces. The interface energy is against the bulk semiconductor and the strained contact, whose strain energy is the learned potential's, at the chemical potentials given, which are in the middle of any range that is left free, and against the pure element for any added atoms. That with no reservoir has each cell at the potentials that favour it least, of those that the two crystals allow. A relaxation has settled once its forces are under 0.12 eV/Å and the next step promises under 0.03 eV, or once they are under 0.35 eV/Å and two steps have gained under 0.03 eV.", "check_against_measurements": {"summary": "This method failed its comparison with measurements on such contacts. Against published electron barriers of 13 contacts on GaN and AlN, it was 1.16 eV off (root mean square), though studies of n-type and p-type layers differ by more than that among themselves. Within one study, the difference between two contacts was 1.00 eV off, which is worse than the 0.42 eV of predicting none. AlGaN₂, BN, most compounds and interface energies are unchecked. That comparison came before the search was made to favour stoichiometric faces, and a rerun of most of its cases was still worse than predicting none. The calculated gaps of GaN and AlN are 3.15 and 5.61 eV, against a measured 3.43 (Liu et al., MRS Proceedings) and 6.02 (Physical Review B 82, 075208, 2010). So these values are this method's, and aren't known to be a real contact's.", "properties": {}}, "notes": ["with one cell, the barrier is that of the arrangement found, and another search could give a different one", "every interface is clean and at 0 K; the search lets the outer 3 to 4 Å of each crystal mix, which for a reactive metal can take up most or all of the contact, as that may be only 11 Å thick", "the search is short and can miss the lowest arrangement, and the barriers have no image lowering or band bending", "the k-mesh is shifted to leave out the zone's centre, so states at a band's very edge aren't sampled; a negative barrier means that the Fermi level lies in the band, and its size is rough", "VASP supplied the band edges' small steps from the k-mesh to the true extrema, and the spin–orbit shift", "in choosing the cells, any more or less N than a stoichiometric face has was priced at whichever end of the semiconductor's range of chemical potentials favours it least"], "electron_barrier_eV": 0.64, "hole_barrier_eV": 2.51, "hse06_band_gap_eV": 3.15, "interface_energy_J_per_m2": 1.76, "interface_energy_with_no_reservoir_J_per_m2": 1.84, "values_are": "means over the cells", "cells_without_a_result": 0, "barrier_standard_error_eV": 0.27, "barrier_standard_error_is": "from the 0.27 eV by which such a contact's cells usually scatter", "chemical_potentials_against_the_elements_eV": {"Ga": -0.65, "N": -0.65, "V": -0.24, "Rh": -0.73}, "cells": [{"contact_face": "(100)", "contact_strains_percent": [3.2, -5.0], "area_angstrom2": 66.2, "formula": "Ga55N56Rh18V54", "electron_barrier_eV": 0.64, "hole_barrier_eV": 2.51, "interface_energy_J_per_m2": 1.76, "rough_electron_barriers_at_the_semiconductors_upper_and_lower_faces_from_the_field_in_its_middle_eV": [0.84, 0.45], "k_mesh": [4, 4, 1], "largest_force_eV_per_angstrom": 0.051, "relaxation_settled": true, "thickest_mixed_layer_angstrom": 1.0, "contact_atoms": 72, "contact_atoms_over_3.6_angstrom_from_the_semiconductors": 43, "structure_from_the_learned_potential": {"lattice_angstrom": [[-6.377, 0.0, 0.0], [-3.188, -10.388, 0.0], [-1.785, -0.682, 33.709]], "species": ["V", "V", "V", "Rh", "V", "V", "V", "V", "V", "Rh", "V", "Rh", "V", "V", "N", "N", "N", "N", "Ga", "Ga", "Ga", "Ga", "Ga", "Ga", "Ga", "Ga", "N", "N", "N", "N", "N", "N", "N", "N", "Ga", "Ga", "Ga", "Ga", "Ga", "N", "Ga", "N", "Ga", "N", "Ga", "N", "Ga", "N", "Ga", "N", "Ga", "N", "Ga", "N", "Ga", "N", "Ga", "N", "Ga", "N", "Ga", "N", "Ga", "N", "Ga", "N", "Ga", "N", "Ga", "N", "Ga", "N", "Ga", "N", "Ga", "N", "Ga", "N", "Ga", "N", "Ga", "N", "Ga", "N", "Ga", "N", "Ga", "N", "Ga", "N", "Ga", "N", "Ga", "N", "Ga", "N", "Ga", "N", "Ga", "N", "Ga", "N", "Ga", "Ga", "N", "Ga", "Ga", "N", "N", "N", "Ga", "N", "N", "N", "N", "Ga", "Ga", "Ga", "Ga", "V", "Ga", "Ga", "N", "N", "N", "N", "Rh", "V", "Rh", "V", "V", "V", "Rh", "V", "V", "V", "V", "V", "V", "V", "Rh", "V", "V", "V", "V", "Rh", "Rh", "V", "V", "V", "V", "V", "V", "V", "V", "V", "Rh", "Rh", "Rh", "V", "V", "V", "Rh", "Rh", "Rh", "V", "V", "V", "V", "V", "V", "V", "V", "V", "V", "V", "V", "V", "V", "V", "Rh", "Rh", "Rh"], "cartesian_positions_angstrom": [[-1.572, -4.13, -12.296], [-4.886, -0.628, -12.274], [-4.816, -7.585, -12.204], [-3.26, -2.386, -11.29], [-2.328, -6.59, -11.237], [-7.292, -8.584, -11.21], [-5.601, -3.314, -11.099], [-3.962, -4.993, -11.067], [-0.834, -1.455, -11.053], [-6.267, -5.956, -11.043], [-5.654, -10.176, -10.983], [-3.339, -9.184, -11.001], [-4.856, -0.574, -9.961], [-1.585, -4.228, -9.947], [-2.969, -5.448, -9.459], [-0.274, -0.208, -9.423], [-6.18, -4.514, -9.344], [-6.647, -9.712, -9.341], [-6.129, -7.672, -9.203], [-3.481, -7.506, -9.191], [-2.94, -2.371, -8.984], [-6.403, -2.474, -8.928], [-6.306, -5.179, -7.438], [-3.139, -5.253, -7.42], [-6.433, -10.288, -7.396], [-0.08, -0.025, -7.388], [-6.373, -7.137, -7.37], [-3.225, -7.192, -7.316], [-3.169, -1.846, -7.206], [-6.36, -1.96, -7.136], [-4.714, -4.558, -6.511], [-1.561, -4.572, -6.505], [-8.044, -9.731, -6.495], [-4.827, -9.726, -6.483], [-7.985, -7.79, -6.46], [-4.802, -7.789, -6.394], [-4.739, -2.608, -6.364], [-1.596, -2.624, -6.343], [-1.589, -5.207, -4.601], [-7.97, -7.157, -4.625], [-4.775, -5.19, -4.601], [-4.788, -7.14, -4.592], [-7.979, -10.38, -4.604], [-4.775, -1.95, -4.569], [-4.789, -10.384, -4.594], [-1.597, -1.949, -4.56], [-3.188, -7.789, -3.682], [-3.188, -9.746, -3.682], [-6.377, -7.789, -3.682], [-6.377, -9.746, -3.682], [-6.377, -2.595, -3.682], [-6.377, -4.552, -3.682], [-3.188, -2.595, -3.682], [-3.188, -4.552, -3.682], [-6.377, -5.192, -1.841], [-6.377, -7.148, -1.841], [-3.188, -5.192, -1.841], [-3.188, -7.148, -1.841], [-6.377, -10.386, -1.841], [-3.188, -1.955, -1.841], [-3.188, -10.386, -1.841], [-6.377, -1.955, -1.841], [-7.971, -7.789, -0.92], [-7.971, -9.746, -0.92], [-4.783, -7.789, -0.92], [-4.783, -9.746, -0.92], [-4.783, -2.595, -0.92], [-4.783, -4.552, -0.92], [-1.594, -2.595, -0.92], [-1.594, -4.552, -0.92], [-4.783, -5.192, 0.92], [-4.783, -7.148, 0.92], [-1.594, -5.192, 0.92], [-7.971, -7.148, 0.92], [-4.783, -10.386, 0.92], [-1.594, -1.955, 0.92], [-7.971, -10.386, 0.92], [-4.783, -1.955, 0.92], [-6.377, -7.789, 1.841], [-6.377, -9.746, 1.841], [-3.188, -7.789, 1.841], [-3.188, -9.746, 1.841], [-3.188, -2.595, 1.841], [-3.188, -4.552, 1.841], [-6.377, -2.595, 1.841], [-6.377, -4.552, 1.841], [-3.188, -5.192, 3.682], [-3.188, -7.148, 3.682], [-6.377, -5.192, 3.682], [-6.377, -7.148, 3.682], [-3.188, -10.386, 3.682], [-6.377, -1.955, 3.682], [-6.377, -10.386, 3.682], [-3.188, -1.955, 3.682], [-4.768, -7.806, 4.553], [-4.782, -9.759, 4.624], [-8.002, -7.812, 4.571], [-7.963, -9.762, 4.645], [-1.589, -2.584, 4.606], [-1.609, -4.541, 4.578], [-4.774, -2.574, 4.615], [-4.772, -4.53, 4.576], [-1.686, -5.174, 6.38], [-4.731, -5.174, 6.376], [-4.746, -7.126, 6.373], [-1.58, -0.024, 6.455], [-4.726, -0.007, 6.502], [-8.141, -7.145, 6.44], [-1.546, -1.972, 6.497], [-4.732, -1.96, 6.515], [-6.438, -7.644, 7.092], [-6.388, -4.578, 7.166], [-6.322, -9.616, 7.412], [-3.158, -9.884, 7.41], [-3.208, -4.516, 7.394], [-6.323, -2.664, 7.426], [-3.132, -2.545, 7.451], [-3.311, -7.921, 7.457], [-6.49, -5.565, 8.762], [-5.971, -8.852, 9.16], [-0.161, -0.342, 9.184], [-3.148, -5.004, 9.285], [-2.949, -1.903, 9.282], [-4.141, -7.978, 9.313], [-6.121, -2.354, 9.434], [-7.456, -8.169, 10.004], [-4.977, -6.423, 10.531], [-4.356, -2.185, 10.509], [-1.826, -3.109, 10.542], [-2.571, -0.535, 10.639], [-2.63, -7.407, 10.664], [-5.826, -3.92, 10.726], [-8.065, -9.973, 10.828], [-7.473, -5.621, 10.96], [-4.192, -9.074, 10.949], [-6.645, -1.339, 11.72], [-6.515, -8.208, 11.814], [-3.425, -4.736, 11.807], [-2.612, -2.205, 12.938], [-4.213, -0.513, 13.037], [-5.017, -3.06, 13.012], [-4.214, -7.394, 13.065], [-5.776, -5.678, 13.065], [-7.411, -3.933, 13.059], [-8.98, -9.134, 13.131], [-8.224, -6.568, 13.13], [-5.036, -10.033, 13.126], [-6.602, -8.266, 14.265], [-3.411, -4.79, 14.223], [-6.601, -1.354, 14.212], [-2.623, -7.404, 15.489], [-5.798, -3.927, 15.417], [-2.624, -0.482, 15.46], [-7.404, -5.663, 15.45], [-4.208, -2.204, 15.415], [-4.22, -9.132, 15.465], [-5.012, -6.535, 15.445], [-1.829, -3.057, 15.415], [-8.197, -10.006, 15.465], [-6.606, -8.269, 16.658], [-3.414, -4.798, 16.606], [-6.604, -1.345, 16.61], [-8.194, -6.525, 17.85], [-5.006, -3.065, 17.801], [-5.01, -10.0, 17.853], [-7.41, -3.929, 17.815], [-4.21, -0.476, 17.84], [-4.215, -7.394, 17.844], [-5.807, -5.663, 17.819], [-2.615, -2.205, 17.831], [-8.99, -9.137, 17.856], [-6.604, -8.267, 19.064], [-3.41, -4.809, 19.031], [-6.609, -1.327, 19.028], [-2.583, -7.411, 20.226], [-5.809, -3.94, 20.165], [-2.617, -0.468, 20.271], [-7.4, -5.66, 20.242], [-4.211, -2.189, 20.192], [-4.24, -9.108, 20.227], [-5.021, -6.512, 20.209], [-1.824, -3.062, 20.218], [-8.184, -10.015, 20.241]]}, "structure_relaxed_in_r2scan": {"lattice_angstrom": [[-6.377, 0.0, 0.0], [-3.188, -10.388, 0.0], [-1.708, -0.679, 33.737]], "species": ["V", "V", "V", "Rh", "V", "V", "V", "V", "V", "Rh", "V", "Rh", "V", "V", "N", "N", "N", "N", "Ga", "Ga", "Ga", "Ga", "Ga", "Ga", "Ga", "Ga", "N", "N", "N", "N", "N", "N", "N", "N", "Ga", "Ga", "Ga", "Ga", "Ga", "N", "Ga", "N", "Ga", "N", "Ga", "N", "Ga", "N", "Ga", "N", "Ga", "N", "Ga", "N", "Ga", "N", "Ga", "N", "Ga", "N", "Ga", "N", "Ga", "N", "Ga", "N", "Ga", "N", "Ga", "N", "Ga", "N", "Ga", "N", "Ga", "N", "Ga", "N", "Ga", "N", "Ga", "N", "Ga", "N", "Ga", "N", "Ga", "N", "Ga", "N", "Ga", "N", "Ga", "N", "Ga", "N", "Ga", "N", "Ga", "N", "Ga", "N", "Ga", "Ga", "N", "Ga", "Ga", "N", "N", "N", "Ga", "N", "N", "N", "N", "Ga", "Ga", "Ga", "Ga", "V", "Ga", "Ga", "N", "N", "N", "N", "Rh", "V", "Rh", "V", "V", "V", "Rh", "V", "V", "V", "V", "V", "V", "V", "Rh", "V", "V", "V", "V", "Rh", "Rh", "V", "V", "V", "V", "V", "V", "V", "V", "V", "Rh", "Rh", "Rh", "V", "V", "V", "Rh", "Rh", "Rh", "V", "V", "V", "V", "V", "V", "V", "V", "V", "V", "V", "V", "V", "V", "V", "Rh", "Rh", "Rh"], "cartesian_positions_angstrom": [[-1.664, -4.14, -12.287], [-4.97, -0.658, -12.264], [-4.909, -7.616, -12.143], [-3.335, -2.404, -11.255], [-2.371, -6.639, -11.25], [-7.373, -8.627, -11.136], [-5.689, -3.359, -11.062], [-4.02, -5.013, -11.16], [-0.875, -1.481, -11.043], [-6.387, -5.954, -11.052], [-5.707, -10.187, -11.024], [-3.389, -9.222, -10.956], [-4.85, -0.611, -9.951], [-1.714, -4.279, -9.916], [-3.084, -5.564, -9.536], [-0.305, -0.29, -9.425], [-6.27, -4.526, -9.341], [-6.66, -9.716, -9.333], [-6.101, -7.678, -9.238], [-3.404, -7.545, -9.168], [-3.018, -2.479, -8.926], [-6.497, -2.488, -8.911], [-6.317, -5.172, -7.448], [-3.135, -5.194, -7.484], [-6.438, -10.284, -7.417], [-0.084, -0.035, -7.403], [-6.358, -7.125, -7.372], [-3.201, -7.153, -7.287], [-3.18, -1.826, -7.164], [-6.384, -1.957, -7.114], [-4.721, -4.544, -6.508], [-1.56, -4.569, -6.474], [-8.046, -9.721, -6.492], [-4.825, -9.71, -6.485], [-7.971, -7.776, -6.464], [-4.787, -7.766, -6.408], [-4.756, -2.595, -6.361], [-1.614, -2.622, -6.329], [-1.59, -5.209, -4.612], [-7.966, -7.159, -4.608], [-4.773, -5.188, -4.623], [-4.786, -7.139, -4.583], [-7.979, -10.375, -4.621], [-4.778, -1.943, -4.552], [-4.789, -10.378, -4.614], [-1.598, -1.941, -4.539], [-3.188, -7.789, -3.682], [-3.188, -9.746, -3.682], [-6.377, -7.789, -3.682], [-6.377, -9.746, -3.682], [-6.377, -2.595, -3.682], [-6.377, -4.552, -3.682], [-3.188, -2.595, -3.682], [-3.188, -4.552, -3.682], [-6.377, -5.192, -1.841], [-6.377, -7.148, -1.841], [-3.188, -5.192, -1.841], [-3.188, -7.148, -1.841], [-6.377, -10.386, -1.841], [-3.188, -1.955, -1.841], [-3.188, -10.386, -1.841], [-6.377, -1.955, -1.841], [-7.971, -7.789, -0.92], [-7.971, -9.746, -0.92], [-4.783, -7.789, -0.92], [-4.783, -9.746, -0.92], [-4.783, -2.595, -0.92], [-4.783, -4.552, -0.92], [-1.594, -2.595, -0.92], [-1.594, -4.552, -0.92], [-4.783, -5.192, 0.92], [-4.783, -7.148, 0.92], [-1.594, -5.192, 0.92], [-7.971, -7.148, 0.92], [-4.783, -10.386, 0.92], [-1.594, -1.955, 0.92], [-7.971, -10.386, 0.92], [-4.783, -1.955, 0.92], [-6.377, -7.789, 1.841], [-6.377, -9.746, 1.841], [-3.188, -7.789, 1.841], [-3.188, -9.746, 1.841], [-3.188, -2.595, 1.841], [-3.188, -4.552, 1.841], [-6.377, -2.595, 1.841], [-6.377, -4.552, 1.841], [-3.188, -5.192, 3.682], [-3.188, -7.148, 3.682], [-6.377, -5.192, 3.682], [-6.377, -7.148, 3.682], [-3.188, -10.386, 3.682], [-6.377, -1.955, 3.682], [-6.377, -10.386, 3.682], [-3.188, -1.955, 3.682], [-4.769, -7.808, 4.563], [-4.78, -9.76, 4.607], [-8.003, -7.813, 4.582], [-7.964, -9.763, 4.629], [-1.588, -2.584, 4.627], [-1.609, -4.54, 4.572], [-4.776, -2.572, 4.633], [-4.771, -4.526, 4.564], [-1.685, -5.173, 6.395], [-4.733, -5.172, 6.384], [-4.748, -7.118, 6.348], [-1.594, -0.014, 6.464], [-4.72, 0.009, 6.517], [-8.159, -7.141, 6.407], [-1.539, -1.968, 6.501], [-4.733, -1.951, 6.513], [-6.451, -7.627, 7.12], [-6.386, -4.585, 7.178], [-6.319, -9.586, 7.38], [-3.166, -9.866, 7.391], [-3.212, -4.512, 7.397], [-6.314, -2.678, 7.455], [-3.132, -2.541, 7.467], [-3.329, -7.908, 7.448], [-6.471, -5.69, 8.751], [-5.962, -8.79, 9.196], [-0.142, -0.331, 9.174], [-3.124, -5.012, 9.297], [-2.98, -1.903, 9.288], [-4.15, -7.954, 9.323], [-6.088, -2.381, 9.446], [-7.374, -8.046, 10.154], [-4.981, -6.459, 10.608], [-4.375, -2.194, 10.56], [-1.882, -3.093, 10.613], [-2.627, -0.539, 10.666], [-2.669, -7.425, 10.658], [-5.895, -4.013, 10.74], [-8.089, -9.963, 10.868], [-7.517, -5.676, 10.94], [-4.227, -9.128, 10.949], [-6.65, -1.378, 11.641], [-6.553, -8.266, 11.906], [-3.419, -4.75, 11.827], [-2.622, -2.186, 13.008], [-4.236, -0.511, 13.118], [-5.022, -3.072, 13.018], [-4.218, -7.415, 13.11], [-5.802, -5.672, 13.101], [-7.403, -3.945, 13.09], [-8.97, -9.141, 13.178], [-8.225, -6.573, 13.155], [-5.013, -10.053, 13.148], [-6.583, -8.274, 14.339], [-3.43, -4.802, 14.263], [-6.604, -1.385, 14.219], [-2.62, -7.419, 15.501], [-5.802, -3.947, 15.448], [-2.608, -0.503, 15.494], [-7.418, -5.68, 15.477], [-4.22, -2.218, 15.461], [-4.218, -9.163, 15.507], [-5.009, -6.55, 15.499], [-1.834, -3.081, 15.464], [-8.198, -10.024, 15.512], [-6.608, -8.289, 16.708], [-3.423, -4.818, 16.644], [-6.599, -1.36, 16.65], [-8.189, -6.556, 17.876], [-5.008, -3.085, 17.849], [-5.014, -10.017, 17.89], [-7.413, -3.953, 17.859], [-4.21, -0.499, 17.891], [-4.211, -7.426, 17.879], [-5.807, -5.683, 17.857], [-2.609, -2.224, 17.875], [-8.984, -9.151, 17.896], [-6.596, -8.29, 19.107], [-3.413, -4.83, 19.051], [-6.602, -1.344, 19.044], [-2.583, -7.451, 20.27], [-5.8, -3.96, 20.212], [-2.623, -0.502, 20.328], [-7.395, -5.68, 20.278], [-4.22, -2.22, 20.266], [-4.226, -9.129, 20.289], [-5.011, -6.546, 20.231], [-1.815, -3.096, 20.257], [-8.187, -10.033, 20.288]]}}], "notes_on_the_results": {"notes": ["the search could add or remove atoms at the chemical potentials given, as if from a reservoir, and the interface energy includes what that gained; had the two crystals been their only source, with pure elements left over, the same cells would give 1.84 J/m², or less if those elements reacted in turn"]}, "run_times": ["structure search with the learned potential PET-MAD (183 atoms): 969 s on 16 vCPUs (Intel Xeon).", "r²SCAN relaxation in our DFT code (183 atoms): 523 s on 16 vCPUs (Intel Xeon).", "r²SCAN single point in our DFT code (183 atoms): 1,994 s on 16 vCPUs (Intel Xeon)."]}